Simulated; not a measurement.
{"formula": "RbMnP2O7", "space_group": "P2_1/c", "property": "Bader charges", "method": {"name": "r²SCAN+U (U = 1.7 eV on Mn), with Bader's analysis of the density", "program": "our DFT code", "known_error": "In our tests on over 100 crystals, our DFT code's and VASP's mean charges of an element differed by 0.01 e in the median, and by about 0.3 e at most, in perchlorates, where our DFT code's match a calculation with all the electrons."}, "notes": ["Sites are numbered by element in the order of the structure's list, and are given only where an element's atoms differ by 0.05 e or more.", "A Bader charge is not an oxidation state: in a salt it's usually smaller, and in an alloy it also counts how the atoms share the space.", "Our own script averages the atoms' charges, and gives any maximum of the density on a bond between two like atoms of a non-metal or metalloid to those atoms.", "The remaining notes are on the crystal's structure and ground state.", "In our tests on oxides, the gap in r²SCAN with a U missed measured ones by 0.5 eV on average, and was about as often too wide as too narrow.", "r²SCAN+U can choose the wrong magnetic order, or give one to a crystal that really has none."], "values": {"mean_charges_e": {"Rb": 0.9, "Mn": 1.98, "P": 3.87, "O": -1.52}, "charges_of_unlike_sites_e": {"O1": -1.48, "O2": -1.47, "O3": -1.55, "O4": -1.56, "O5": -1.6, "O6": -1.49, "O7": -1.47}, "mean_basin_volumes_Å3": {"Rb": 25.5, "Mn": 7.9, "P": 2.9, "O": 15.6}}, "structure": {"cell": {"a": 7.395, "b": 9.727, "c": 8.714, "beta": 105.44}, "sites": [["Rb", "4e", 0.1815, 0.1874, 0.0436], ["Mn", "4e", 0.2363, 0.6008, 0.2567], ["P", "4e", 0.131, 0.5952, 0.8312], ["P", "4e", 0.4341, 0.6311, 0.69], ["O", "4e", 0.0121, 0.5029, 0.2732], ["O", "4e", 0.0868, 0.7381, 0.7544], ["O", "4e", 0.1441, 0.5922, 0.0038], ["O", "4e", 0.3259, 0.6038, 0.5218], ["O", "4e", 0.3298, 0.5497, 0.805], ["O", "4e", 0.3653, 0.0758, 0.7625], ["O", "4e", 0.4447, 0.7173, 0.2439]], "relaxed_in": "r²SCAN+U (U = 1.7 eV on Mn)", "starting_structure": "a calculated one from the Materials Project"}, "ground_state": {"method": "r²SCAN+U", "program": "our DFT code", "energy_above_hull_meV_per_atom": 0, "magnetic_order": "antiferromagnetic"}, "run_times": {"this_property": ["Our DFT code, r²SCAN+U single point with Bader charges (44 atoms, 72 k-points, spin-polarised): 2.9 min on 16 vCPUs (AMD EPYC)."]}}